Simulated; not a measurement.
{"formula": "Sc2GeTe4", "space_group": "C2/m", "property": "point defect", "of": {"defect": "Sc on Ge's site"}, "method": {"name": "r²SCAN+rVV10 supercell at one k-point, searched from several starting structures in PBEsol, corrected for its size, and set against HSE06's band edges", "program": "VASP 6.6.1, with our DFT code for the band edges and the permittivity, and pydefect 0.10.1 for the correction"}, "notes": ["Charges from +1 to −1 were calculated, in a supercell of 56 atoms whose images lie 11.0 Å apart. There, at one mean-value k-point, away from Γ, VASP relaxed ten defect structures with PBEsol, and then, with r²SCAN+rVV10, the best at each charge that the defect held. A relaxation stops, often at its first step in the second functional, once it is predicted to gain under 4 meV more in the first or 8 meV in the second, and that gain is counted. One that runs out of steps may have up to 50 meV left. The size correction (after Kumagai and Oba) uses a static permittivity of 24 to 72 by axis.", "Only the nearest neighbours are listed, so longer bonds may be left out.", "The remaining notes are on the crystal's structure and ground state.", "With spin–orbit coupling a gap in r²SCAN+rVV10 is usually too narrow, so it needn't be nearer the real one than the gap without."], "caution": "Some of these results are doubtful; see the notes after them.", "structure": {"cell": {"a": 15.418, "b": 4.139, "c": 7.21, "beta": 116.27}, "sites": [["Sc", "4i", 0.2596, 0, 0.2782], ["Ge", "2a", 0, 0, 0], ["Te", "4i", 0.1211, 0, 0.4554], ["Te", "4i", 0.3653, 0, 0.0242]], "relaxed_in": "r²SCAN+rVV10", "starting_structure": "a calculated one from the Alexandria database"}, "values": {"host_band_gap_eV": 0.8, "stable_charges": [1, 0], "transition_levels": [{"charges": "+1/0", "above_valence_band_eV": 0.8, "below_conduction_band_eV": 0.0, "kind": "shallow donor"}], "formation_energy_with_fermi_level_at_valence_band_top_eV": {"+1": -0.33, "0": 0.47}, "formation_energy_with_fermi_level_in_mid_gap_eV": 0.07, "growth_for_these_energies": {"favours_the_defect": "most", "chemical_potentials_from_elements_at_0_K_eV": {"Sc": -3.4, "Ge": 0.0}, "in_equilibrium_with": ["the phases into which the crystal would decompose, in its place", "elemental Ge", "solid GeTe from Alexandria", "solid Sc₂Te₃ from the Materials Project"]}, "opposite_growth": {"chemical_potentials_from_elements_at_0_K_eV": {"Sc": -3.6, "Ge": -0.14}, "in_equilibrium_with": ["the phases into which the crystal would decompose, in its place", "elemental Te", "solid GeTe from Alexandria", "solid Sc₂Te₃ from the Materials Project"], "adds_to_formation_energy_eV": 0.07}}, "ground_state": {"method": "r²SCAN+rVV10", "program": "our DFT code", "energy_above_hull_meV_per_atom": 52, "magnetic_order": "none"}, "notes_on_the_results": {"notes": ["Aligned by the mean electrostatic potential, HSE06's valence-band top lies 0.12 eV below r²SCAN+rVV10's, and its conduction-band bottom 0.21 eV above r²SCAN+rVV10's, whose gap is 0.47 eV with the supercell's settings. These values leave out spin–orbit coupling, which narrows the ground state's gap by 0.12 eV. Unless it is said below, a deep level stays put while those edges move, so its depth changes by that edge's shift.", "The level (+1/0) is shallow: no deeper state of its electron was found by a search that began in PBEsol, and a hydrogen-like model with a calculated band mass of 0.32 free-electron masses binds it by under 0.01 eV.", "At a charge of +1, it has 6 Te at 2.93 Å and 2 Sc at 3.60 Å, where Ge had 6 Te at 2.99 Å and 2 Sc at 3.60 Å.", "These energies put the crystal 52 meV per atom above its competing phases of other formulas, so it is taken as level with them, which narrows the chemical potentials' range or fixes them.", "Where Sc has a partly filled d or f shell, its levels are less sure, since r²SCAN misplaces such a shell. At a charge of −1 the extra electrons spread widely from each of the search's usual starting structures that settled in PBEsol, whose conduction band lies too low. A DX centre isn't ruled out.", "With the Fermi level less than 0.33 eV above the valence-band top its energy is below zero, so it would form until it had pushed the Fermi level back. No growth is in equilibrium with so unstable a crystal. Its own atoms' chemical potentials are on average 0.05 eV higher than those that are used, and one element's may be many times that, which would shift the formation energies, but not the levels.", "The remaining notes are on the crystal's structure and ground state.", "In r²SCAN+rVV10, a gap as narrow as this crystal's is often half the real one, or less."], "on_the_method": {"known_error": "This sort of defect wasn't checked systematically, but donors' levels deeper than 0.1 eV were 0.4 eV from measured ones on average, and anion vacancies' 0.6 eV; formation energies were 0.5 eV off for Schottky and Frenkel pairs, nearly all in halides, and a like calculation of neutral oxygen vacancies was 0.8 eV off."}}, "run_times": {"this_property": ["Our DFT code, r²SCAN single point, 2 runs (7 atoms): 8 s (48 k-points) and 14 s (200 k-points) on 4 vCPUs.", "Our DFT code, r²SCAN single point with band energies, 3 runs (7 atoms, 135 k-points): from 15 s (bands at 205 k-points) to 39 s (bands at 52 k-points) on 4 vCPUs, summing to 74 s.", "Our DFT code, HSE06 single point with band energies (7 atoms, 80 k-points, bands at 5 k-points): 1.9 min on 16 vCPUs (AMD EPYC).", "Our DFT code, r²SCAN single point with band energies (7 atoms, 108 k-points, bands at 4 k-points): 11 s on 4 vCPUs (AMD EPYC).", "Our DFT code, r²SCAN DFPT Γ-point phonons, permittivity and Born charges with their ground state (7 atoms, 135 k-points, 525-point k-mesh for the density and further k-points of its own for the field's response): 1.7 min on 16 vCPUs (Intel Xeon).", "pydefect, finite-size charge corrections, 9 runs: 2 to 3 s each on 4 vCPUs (AMD EPYC), summing to 22 s.", "Its runs, timed or not, include those on the perfect crystal, and any on an element, but not those behind its hull of competing phases."]}}